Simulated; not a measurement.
{"formula": "Rh4PtB2", "space_group": "Ima2", "property": "plasma frequency and Fermi velocity", "method": {"name": "r²SCAN", "program": "The DFT code and BoltzTraP2 26.3.1", "known_error": "In our tests on 28 metals, its plasma frequencies missed the measured ones by 13% in the median and were mostly too high, most of all in the magnets Fe and FeSn, at 1.7 and 2.6 times the measured."}, "notes": ["BoltzTraP2 interpolated the bands from 1376 irreducible k-points. The sums over the Fermi surface are at 300 K, without spin–orbit coupling. The plasma frequency is Drude's, unscreened. All electrons are taken to have one mean free path λ, which isn't calculated. Correlations that make electrons heavier are left out."], "values": {"plasma_frequency_eV": 3.49, "rms_fermi_velocity_1e5_m_per_s": 2.38, "resistivity_times_mean_free_path_1e-16_ohm_m2": 10.9, "lowest_plasma_frequency_eV": 2.91, "highest_plasma_frequency_eV": 4.09, "resistivity_times_mean_free_path_along_best_axis_1e-16_ohm_m2": 8.66, "resistivity_times_mean_free_path_along_worst_axis_1e-16_ohm_m2": 13.0}, "structure": {"cell": {"a": 5.638, "b": 12.577, "c": 4.823}, "sites": [["Rh", "4b", 0.25, 0.0018, 0], ["Rh", "4b", 0.25, 0.6091, 0.0025], ["Rh", "8c", 0.015, 0.1885, -0.0008], ["Pt", "4b", 0.25, 0.1118, 0.5099], ["B", "4a", 0, 0, 0.3243], ["B", "4b", 0.25, 0.7501, 0.2519]], "relaxed_in": "r²SCAN", "starting_structure": "a calculated one from the Alexandria database"}, "ground_state": {"method": "r²SCAN", "program": "dft", "energy_above_hull_meV_per_atom": 91, "magnetic_order": "none"}, "notes_on_the_results": {"notes": ["The plasma frequency is 4.09 eV along a, 3.37 along b and 2.91 along c, with a root mean square of 3.49. On their own k-mesh, these sums have 1.00 states per eV and atom at the Fermi level.", "The resistivity times λ is 8.66 × 10⁻¹⁶ Ω m² along a, 12.0 along b and 13.0 along c, with a harmonic mean of 10.9."]}, "run_times": {"this_property": ["r²SCAN single point with band energies, 8 runs (14 atoms, 256 k-points): from 18 s (bands at 202 k-points) to 2.4 min (bands at 320 k-points) on 16 vCPUs (Intel Xeon), summing to 7.5 min.", "BoltzTraP2, band interpolation and Boltzmann transport, 4 runs (14 atoms, 12 bands): from 6 s (93 irreducible k-points) to 13 s (1,376 irreducible k-points) on 4 vCPUs (Intel Xeon), summing to 32 s.", "Together these used 2.0 vCPU-hours."]}}